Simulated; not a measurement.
{"title": "HBr turning OH into H₂O, on hydroxylated α-Al₂O₃(1-102), with 4.1 terminal OH and 4.1 bridging OH per nm²", "sort": "an anion's removal by an acid", "process": "chemical etching, by neutral molecules or atoms in a vacuum, with no ions, light or solvent", "equation": "*Al + *OH + HBr(g) → *Al–Br + H₂O(g)", "notation": "A star marks an atom that is bound to the rest of the solid, a dot a dangling bond, and (g) one molecule or atom in the gas.", "surface": "hydroxylated α-Al₂O₃(1-102), with 4.1 terminal OH and 4.1 bridging OH per nm².", "molecules": ["HBr, hydrogen bromide"], "series": [{"series": "A molecule parts over two of the surface's atoms (the proton's relay: none; the surface: hydroxylated α-Al₂O₃(1-102), with 4.1 terminal OH and 4.1 bridging OH per nm²; the atoms to which its halves are drawn: Al and OH)", "what_changes": "the etchant", "here": "HBr"}, {"series": "A molecule parts over two of the surface's atoms (the etchant: HBr; the proton's relay: none; the atoms to which its halves are drawn: a cation and OH)", "what_changes": "the surface and its site", "here": "hydroxylated α-Al₂O₃(1-102), with 4.1 terminal OH and 4.1 bridging OH per nm²; Al and OH"}], "method": {"slab": "The slab was cut from the bulk crystal, with 3 layers of five planes, of which the lowest is held. Water was split on it, at places that were sought with the learned potential PET-MAD and ranked in r²SCAN+rVV10. Its back has the same ending, which is held too. For this record DFT relaxed all but the 65 held atoms of the slab's 180 (Al₆₀H₂₀O₁₀₀), in a periodic cell of 10.80 by 11.29 Å at 87° (1.22 nm²) that is 27.5 Å high.", "dft": "Plane-wave PAW DFT, with a cutoff of 540 eV (around which the plane waves fade out), the Γ point alone, Gaussian smearing of 0.01 eV and a dipole correction. Each gas is one molecule in a box, at the same cutoff. Structures were converged on r²SCAN+rVV10's own forces, to 0.03 eV/Å unless a doubt says otherwise, by our optimiser, in which a learned potential only chooses the next point. Each energy is then a single point with a search for lower electronic states, magnetic ones included. The values in HSE06-D3(BJ), rev-vdW-DF2, RPBE and ωB97M-V are such single points on r²SCAN+rVV10's structures, and not those methods' own minima or saddles. RPBE has no dispersion term, so can put a state that dispersion binds, as it does a large adsorbed molecule, far too high.", "search": "Paths were searched with the potential PET-MAD (PET-MAD-S 1.6, learned from r²SCAN without spin), with D3(BJ) added. From 9 choices of reacting atoms it relaxed 169 poses with the bonds half made, tried to climb from 24 of them to saddles, and drove the bonds from 16 other starts, and found 8 paths, repeats included. The choices were of these sorts: over two bonded atoms; over two atoms that aren't bonded. One of the lowest paths was then tried in DFT. A lower path, or another reaction altogether, may exist. Any barrier between the gas and the path's start wasn't searched for in DFT. Beside those counts, a second search from 36 new starts, with another learned potential, offered DFT two further paths. The lowest product was also sought by a second search, from new starts.", "zero_point_terms": "They are harmonic, from the vibrations of 17 atoms at and around the reacting bonds, with all the others held.", "warnings": "The optimiser's points go through the program's interface for dynamics, which can warn of a trajectory's energy whenever the search jumps to an unrelated structure. A real change of electronic state at a given structure shows against its single point, and is then listed as a doubt."}, "known_errors": ["This sort of step hasn't been checked against measurements. Where 17 saddles from the same search were set against experiments, mostly for small molecules on silicon and metals, r²SCAN+rVV10's energy from the gas was off by 0.38 eV on average (70% of their mean size), and too low in 16.", "In a random 44 steps with a whole barrier, a harder search from another seed moved that by a mean 0.04 eV (3%), and lowered no highest saddle by over 0.05 eV, but in two it found only a barrier 0.3 or 0.5 eV (5 or 48%) higher. Of eight with a partial or stray path, it lowered one by 1.05 eV (75% of those barriers' mean). Of 11 with no barrier, it gave a saddle in one. ", "Energies are electronic ones, extrapolated to no smearing, with no zero-point, thermal or entropy terms and no spin–orbit coupling. They hold for this slab and coverage, and the slab's size wasn't varied for this case."], "reacting_bonds": {"mechanism_searched": "The molecule's Br goes to Al. Its H goes to OH, which leaves as H₂O.", "site_and_mechanism": "over two atoms that aren't bonded", "bonds_to_form": ["Al146–Br181", "O171–H182"], "bonds_to_break": ["Br181–H182"], "bonds_free_to_break_or_stay": ["O171–Al152"]}, "outcome": "No barrier was found along this path. DFT followed it downhill to the reacted state. It starts 0.26 eV below the reactants apart, with the gas's nearest atom 2.4 Å from one of the surface's. The step's largest rise is from the path's end to the products apart.", "values": [{"quantity": "barrier from the path's start to its end", "definition": "No saddle was found, in r²SCAN+rVV10. The other methods didn't test that.", "eV": {"r²SCAN+rVV10": 0.0}}, {"quantity": "largest rise", "definition": "Each method's own largest rise from one state to a later one, between the reactants and the products, among the states that it calculated. In r²SCAN+rVV10 it's from the path's end to the products apart. In r²SCAN+rVV10 its surface after the step lies 0.32 eV above the lowest product found, so a better way to the gas may need up to that much less.", "eV": {"r²SCAN+rVV10": 1.6, "HSE06-D3(BJ)": 1.52, "rev-vdW-DF2": 1.4, "RPBE": 0.88, "ωB97M-V": 1.52}, "agreement": "The slab's 4 methods with dispersion span 0.20 eV, or 13% of r²SCAN+rVV10's value.", "zero_point_term_to_add_eV": {"r²SCAN+rVV10": -0.11}}, {"quantity": "reaction energy", "definition": "The energy of the products apart less that of the reactants apart. It's negative where the step releases energy. The surface after was relaxed from this path's end, and may not be in its lowest form.", "eV": {"r²SCAN+rVV10": -0.06, "HSE06-D3(BJ)": -0.22, "rev-vdW-DF2": -0.01, "RPBE": 0.07, "ωB97M-V": -0.09}, "agreement": "The slab's 4 methods with dispersion agree on the sign, and span 0.21 eV. RPBE, without dispersion, has the opposite sign to r²SCAN+rVV10.", "zero_point_term_to_add_eV": {"r²SCAN+rVV10": 0.06}}, {"quantity": "reaction energy to the lowest product found", "definition": "The same equation's energy, to the lowest product of a separate search over sites and conformers, which a learned potential proposed and DFT relaxed. No path to that product was calculated. This case's series take this value. Its route or site: over two bonded atoms. In it Al151 is bonded to O156, O162, O136, O144, O125 and Br181; Br181 is bonded to Al151.", "eV": {"r²SCAN+rVV10": -0.38, "HSE06-D3(BJ)": -0.56, "rev-vdW-DF2": -0.32, "RPBE": -0.28, "ωB97M-V": -0.4}, "agreement": "The slab's 4 methods with dispersion agree on the sign, and span 0.24 eV, or 63% of r²SCAN+rVV10's value. RPBE, without dispersion, has the same sign as r²SCAN+rVV10."}, {"quantity": "reaction energy before anything leaves", "definition": "The energy of the path's end less that of the reactants apart.", "eV": {"r²SCAN+rVV10": -1.65, "HSE06-D3(BJ)": -1.75, "rev-vdW-DF2": -1.4, "RPBE": -0.81, "ωB97M-V": -1.61}, "agreement": "The slab's 4 methods with dispersion agree on the sign, and span 0.35 eV, or 21% of r²SCAN+rVV10's value. RPBE, without dispersion, has the same sign as r²SCAN+rVV10.", "zero_point_term_to_add_eV": {"r²SCAN+rVV10": 0.17}}, {"quantity": "desorption energy of what leaves", "definition": "The energy of the products apart less that of the path's end. It includes the surface's relaxation afterwards, and no barrier to it was searched for. In r²SCAN+rVV10 its surface after the step lies 0.32 eV above the lowest product found, so a better way to the gas may need up to that much less.", "eV": {"r²SCAN+rVV10": 1.6, "HSE06-D3(BJ)": 1.52, "rev-vdW-DF2": 1.4, "RPBE": 0.88, "ωB97M-V": 1.52}, "agreement": "The slab's 4 methods with dispersion agree on the sign, and span 0.20 eV, or 13% of r²SCAN+rVV10's value. RPBE, without dispersion, has the same sign as r²SCAN+rVV10.", "zero_point_term_to_add_eV": {"r²SCAN+rVV10": -0.11}}], "notes": ["DFT's first path had no barrier, and ended on the surface, before anything left, at -1.66 eV from the reactants apart in r²SCAN+rVV10. It then tried the proposed paths whose products the potential put lower. That gave no path, so this record gives the first."], "states": {"about": "All of these are r²SCAN+rVV10's, unless a key names another method. An atom's number is its place in the cell, and a bonded neighbour is any atom within about 1.3 times the sum of the covalent radii, which at a saddle can be a mere contact. Energies count from the surface before the step, with any arriving gas far away. Stiff vibrations are the harmonic ones above 1300 cm⁻¹, of the atoms around the reacting bonds alone. A slab's gap and edges are those of the whole thin slab at its k-points, surface states and underside included, so they aren't the material's own. Where a molecule has no bound empty level, its LUMO is a state of its box. The dipole is the whole cell's, and is positive where its positive end is on top.", "in_order": [{"state": "the surface before the step", "is": "a minimum", "lengths_Å": {"O171–Al152": 1.79}, "stiff_vibrations_per_cm": [2903, 2909, 3889], "bonded_neighbours_Å": {"Al146": "O156 1.77, O138 1.83, O116 1.85, O161 1.93, O143 1.94", "Al152": "O171 1.79, O159 1.86, O164 1.90, O143 1.96, O137 1.98, O123 2.13", "O171": "H176 0.96, Al152 1.79"}, "bader_charges_e": {"Al146": 2.58, "Al152": 2.6, "O171": -1.4}, "gap_eV": {"r²SCAN+rVV10": 5.21, "HSE06-D3(BJ)": 6.19}, "band_edges_from_the_vacuum_eV": {"r²SCAN+rVV10": {"highest_filled": -6.54, "lowest_empty": -1.32}, "HSE06-D3(BJ)": {"highest_filled": -7.36, "lowest_empty": -1.16}}, "dipole_e_Å": 0.0}, {"state": "the arriving gas", "is": "a molecule of HBr", "lengths_Å": {"Br181–H182": 1.42}, "stiff_vibrations_per_cm": [2637], "bonded_neighbours_Å": {"Br181": "H182 1.42", "H182": "Br181 1.42"}, "bader_charges_e": {"Br181": -0.13, "H182": 0.13}, "homo_lumo_gap_eV": {"r²SCAN+rVV10": 6.8, "HSE06-D3(BJ)": 7.31}}, {"state": "the path's start", "is": "no minimum, but the point from which DFT's free relaxation began, as the potential's search placed it", "energy_eV": -0.26, "lengths_Å": {"Al146–Br181": 4.76, "O171–H182": 2.43, "Br181–H182": 1.43, "O171–Al152": 1.81}}, {"state": "the path's end", "is": "a minimum", "energy_eV": -1.65, "lengths_Å": {"Al146–Br181": 2.52, "O171–H182": 1.01, "Br181–H182": 2.05, "O171–Al152": 1.91}, "stiff_vibrations_per_cm": [1555, 2809, 2943, 3746, 3810], "bonded_neighbours_Å": {"Al146": "O156 1.78, O138 1.87, O161 1.98, O143 2.02, O116 2.03, Br181 2.52", "Al152": "O159 1.85, O164 1.89, O143 1.89, O171 1.91, O137 1.94, O123 1.95", "O171": "H176 0.96, H182 1.01, Al152 1.91", "Br181": "Al146 2.52", "H182": "O171 1.01"}, "bader_charges_e": {"Al146": 2.57, "Al152": 2.6, "O171": -1.32, "Br181": -0.76, "H182": 0.62}, "gap_eV": {"r²SCAN+rVV10": 5.01, "HSE06-D3(BJ)": 5.79}, "dipole_e_Å": -0.1}, {"state": "the surface after the step", "is": "a minimum", "lengths_Å": {"Al146–Br181": 2.45}, "stiff_vibrations_per_cm": [2774, 3643], "bonded_neighbours_Å": {"Al146": "O156 1.78, O138 1.87, O161 1.98, O143 2.05, O116 2.07, Br181 2.45", "Al152": "O159 1.84, O143 1.85, O164 1.85, O123 1.86, O137 1.92", "Br181": "Al146 2.45"}, "bader_charges_e": {"Al146": 2.57, "Al152": 2.58, "Br181": -0.8}, "gap_eV": {"r²SCAN+rVV10": 4.64, "HSE06-D3(BJ)": 5.36}, "band_edges_from_the_vacuum_eV": {"r²SCAN+rVV10": {"highest_filled": -6.55, "lowest_empty": -1.91}, "HSE06-D3(BJ)": {"highest_filled": -7.12, "lowest_empty": -1.75}}, "dipole_e_Å": -0.41}, {"state": "the leaving gas", "is": "a molecule of H₂O", "lengths_Å": {"O171–H182": 0.96}, "stiff_vibrations_per_cm": [1641, 3811, 3912], "bonded_neighbours_Å": {"O171": "H176 0.96, H182 0.96", "H182": "O171 0.96"}, "bader_charges_e": {"O171": -1.13, "H182": 0.57}, "homo_lumo_gap_eV": {"r²SCAN+rVV10": 7.22, "HSE06-D3(BJ)": 7.97}}]}, "structures": {"about": "Positions in Å of the reacting groups and the atoms that hold them, with the vacuum along +z. The minima and saddles are r²SCAN+rVV10's. The slab is periodic in its plane, so two bonded atoms may be printed a cell apart.", "the path's start": "O116 7.18 9.92 15.01; O123 9.38 5.89 15.03; O137 7.12 6.32 16.15; O138 9.55 10.82 16.13; O143 8.80 8.34 16.20; Al146 7.99 10.03 16.67; Al152 8.89 6.56 17.00; O156 7.06 11.46 17.13; O159 8.82 4.70 17.13; O161 6.59 8.81 17.22; O164 10.78 6.55 17.22; O171 8.20 7.16 18.56; H176 7.99 6.46 19.18; Br181 8.05 9.70 21.42; H182 8.23 8.62 20.50", "the path's end": "O116 7.22 9.91 15.07; O123 9.39 5.89 15.03; O137 7.13 6.32 16.17; O138 9.55 10.82 16.17; O143 8.80 8.30 16.25; Al146 8.03 10.04 16.92; Al152 8.95 6.51 16.83; O156 7.02 11.49 17.12; O159 8.83 4.68 17.11; O161 6.51 8.80 17.20; O164 10.80 6.55 17.21; O171 8.37 6.82 18.62; H176 8.50 6.07 19.21; Br181 8.55 9.73 19.36; H182 8.60 7.70 19.07"}, "run_times": ["search for the step's paths with the learned potential PET-MAD and D3(BJ) (182 atoms): 6,613 s on 16 vCPUs (AMD EPYC).", "starts for a second search with the learned potential PET-MAD and D3(BJ) (182 atoms): 454 s on 8 vCPUs (AMD EPYC).", "searches for saddles and their ends with a learned potential, and not DFT (182 atoms): 135 s on one shared H100.", "single points on a second search's paths with the learned potential PET-MAD and D3(BJ) (182 atoms): 283 s on 4 vCPUs (Intel Xeon).", "r²SCAN+rVV10 relaxation, with the learned potential PET-MAD choosing the steps, 7 runs (179 to 180 atoms): 46 to 79 s each on 16 vCPUs (AMD EPYC, AMD EPYC 9755, Intel Xeon, Intel Xeon 6975P-C).", "r²SCAN+rVV10 single point, with a search for lower electronic states, 9 runs (179 to 182 atoms): 48 to 126 s each on 16 vCPUs (AMD EPYC, AMD EPYC 9755, AMD EPYC 9R45, Intel Xeon, Intel Xeon 6975P-C).", "r²SCAN+rVV10 relaxation of a molecule in the DFT code, with the learned potential PET-MAD choosing the steps, 3 runs (2 to 3 atoms): 13 to 27 s each on 8 vCPUs (AMD EPYC, AMD EPYC 9755, Intel Xeon).", "r²SCAN+rVV10 single point of a molecule in the DFT code, with a search for lower electronic states, 3 runs (2 to 3 atoms): 16 to 34 s each on 8 vCPUs (AMD EPYC, AMD EPYC 9755, Intel Xeon).", "r²SCAN+rVV10 search for saddles and their ends in the DFT code, with the learned potential PET-MAD choosing the steps, 2 runs (182 atoms): 115 to 2,007 s each on 16 vCPUs (AMD EPYC, Intel Xeon).", "search for the lowest product with the learned potential PET-MAD and D3(BJ) (182 atoms): 413 s on 16 vCPUs (Intel Xeon).", "first guesses at the step's saddles with the learned potential PET-MAD and D3(BJ) (182 atoms): 591 s on 16 vCPUs (AMD EPYC).", "relaxations with a learned potential, and not DFT (179 atoms): 37 s on one shared H100.", "checks of the proposed structures with the learned potential PET-MAD and D3(BJ) (182 atoms): 66 s on 8 vCPUs (AMD EPYC).", "relaxations with the learned potential PET-MAD and D3(BJ) (179 atoms): 164 s on 8 vCPUs (AMD EPYC).", "rev-vdW-DF2 single point, with a search for lower electronic states, 2 runs (179 to 180 atoms): 38 to 73 s each on 16 vCPUs (AMD EPYC, Intel Xeon).", "RPBE single point, with a search for lower electronic states, 2 runs (179 to 180 atoms): 25 to 38 s each on 16 vCPUs (AMD EPYC, Intel Xeon).", "HSE06-D3(BJ) single point, with a search for lower electronic states, 2 runs (179 to 180 atoms): 243 to 554 s each on 16 vCPUs (Intel Xeon).", "ωB97M-V single point, with a search for lower electronic states, 2 runs (179 to 180 atoms): 672 to 1,255 s each on 16 vCPUs (AMD EPYC, AMD EPYC 9755).", "rev-vdW-DF2 single point of a molecule in the DFT code, with a search for lower electronic states, 3 runs (2 to 3 atoms): 11 to 28 s each on 8 vCPUs (AMD EPYC, Intel Xeon).", "RPBE single point of a molecule in the DFT code, with a search for lower electronic states, 3 runs (2 to 3 atoms): 6 to 11 s each on 8 vCPUs (AMD EPYC, AMD EPYC 9755, Intel Xeon).", "HSE06-D3(BJ) single point of a molecule in the DFT code, with a search for lower electronic states, 3 runs (2 to 3 atoms): 12 to 22 s each on 8 vCPUs (AMD EPYC, Intel Xeon).", "ωB97M-V single point of a molecule in the DFT code, with a search for lower electronic states, 3 runs (2 to 3 atoms): 33 to 90 s each on 8 vCPUs (AMD EPYC, Intel Xeon).", "rev-vdW-DF2 single points on 2 structures in the DFT code, with a search for lower electronic states (182 atoms): 169 s on 16 vCPUs (AMD EPYC 9755).", "RPBE single points on 2 structures in the DFT code, with a search for lower electronic states (182 atoms): 52 s on 16 vCPUs (AMD EPYC).", "HSE06-D3(BJ) single points on 2 structures in the DFT code, with a search for lower electronic states (182 atoms): 1,151 s on 16 vCPUs (Intel Xeon).", "ωB97M-V single points on 2 structures in the DFT code, with a search for lower electronic states (182 atoms): 1,587 s on 16 vCPUs (AMD EPYC).", "r²SCAN+rVV10 force constants by finite differences in the DFT code, 5 runs (179 to 182 atoms): 368 to 1,377 s each on 16 vCPUs (Intel Xeon).", "r²SCAN+rVV10 force constants by finite differences in the DFT code, 3 runs (2 to 3 atoms): 20 to 102 s each on 8 vCPUs (AMD EPYC, Intel Xeon)."]}